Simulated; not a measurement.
{"formula": "AgNiSe2", "space_group": "R-3m", "property": "magnetocrystalline anisotropy and orbital moments", "method": {"name": "r²SCAN with spin–orbit coupling, in the projected form, by second variation, summed by tetrahedra", "program": "dft", "known_error": "On 20 ferromagnetic metals in our tests, given their measured structures and orders, it had the measured easy direction for 16 and the anisotropy constant within a factor of two for 10, but another order can reverse its sign. r²SCAN has no unique form for spins that can tilt. On 60 random magnets with small cells, in the DFT code but with smearing, older PAW data and coarser k-meshes, the spin–orbit part in its multicollinear form, which we trust less, differed from the projected form's by a median of 21%, and had the other sign for 6. In the projected form, second variation came within 10% of self-consistent runs for 56 of the 58 of those that had both."}, "notes": ["The anisotropy is for 0 K, and includes the dipolar energy. We haven't tested the orbital moments against measurements.", "The remaining notes are on the crystal's structure and ground state.", "Without a U, r²SCAN can turn an insulating sulfide or selenide with moments into a metal, as r²SCAN did GaV₄S₈ in our tests, though most such metals had no gap in HSE06 either.", "r²SCAN can give a metal moments that are too large, or that the real one lacks, and can choose the wrong order."], "structure": {"cell": {"a": 3.601, "c": 19.53}, "sites": [["Ag", "3a", 0, 0, 0], ["Ni", "3b", 0, 0, 0.5], ["Se", "6c", 0, 0, 0.2349]], "relaxed_in": "r²SCAN", "starting_structure": "a calculated one from the Alexandria database"}, "values": {"anisotropy_constant_MJ_per_m3": -0.34, "anisotropy_energy_meV_per_magnetic_atom": -0.15, "easy_plane_at_right_angles_to": "c", "direction_is_clear_of_the_k_point_error": true, "spin_magnetisation_T": 0.15, "orbital_moments_μB": {"spins along c": {"Ni": 0.053, "Se": 0.007}, "spins along a": {"Ni": 0.058, "Se": 0.008}}}, "ground_state": {"method": "r²SCAN", "program": "dft", "energy_above_hull_meV_per_atom": 49, "magnetic_order": "ferromagnetic"}, "notes_on_the_results": {"notes": ["Spin–orbit coupling is added to the collinear state by second variation. In r²SCAN the spin moments within atomic spheres are Ni 0.91 μB.", "The spins lie in the plane at right angles to c. Along c they cost 0.153 meV per magnetic atom more, so K = −0.336 MJ/m³, to within about 0.035 from the k-points and how they are summed.", "In meV per magnetic atom, the energy along a less that along c is made of −0.145 from spin–orbit coupling in second variation with smearing, −0.005 from removing the smearing and −0.003 from the dipolar fields between the atoms (without a sample's shape). Half the change in each element's spin–orbit energy is Ag +0.027, Ni +0.040, Se −0.219. That splits what two elements cause together equally between them, and would add up to the first part if second order were exact.", "Orbital moments are means over a site's atoms, projected on orthogonalised (Löwdin) atomic orbitals, in second variation, and positive where parallel to the atom's spin.", "The anisotropy field 2|K|/M would be 5.6 T, but no field, magnetic hardness or energy product is given as a value where μ₀M is under 0.2 T.", "The dipolar part is summed over the spin density of the run without spin–orbit coupling. It leaves out each atom's field on itself, taking an atom to be all the points that lie nearest to it.", "In its projected form, r²SCAN sees the spin density only along the direction that is being tested, so a tilt of the spins away from that direction has no exchange field.", "The finest k-mesh has 4,000 points. The directions' energies are summed on it by tetrahedra, which have no smearing but converge more slowly with the k-mesh. The density, the spin and orbital moments and the elements' shares have a Gaussian smearing of 0.1 eV. The PAW data and the cutoff, of 528 eV, are the defaults of the DFT code."]}, "run_times": {"this_property": ["r²SCAN single point (4 atoms, 500 k-points, spin-polarised): 10 s on 4 vCPUs (Intel Xeon).", "NumPy and SciPy, dipolar sum over the spin density: 1 s on 4 vCPUs (Intel Xeon).", "r²SCAN single point with force-theorem magnetic anisotropy, continued from the converged state (4 atoms, 500 k-points, 4,000-point k-mesh for the non-self-consistent bands, spin-polarised): 59 s on 4 vCPUs (Intel Xeon).", "Together these used 4.7 vCPU-minutes."]}}